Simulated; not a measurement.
{"formula": "BaGa2As2", "space_group": "P2_1/c", "property": "point defect", "of": {"defect": "S on As's site", "site": ["As", "4e", 0.2881, 0.1106, 0.9695]}, "method": {"name": "DD-RSH-CAM supercell at one k-point, with the atoms held where r²SCAN+rVV10 left them after a search in PBEsol, and corrected for its size", "program": "VASP 6.6.1, with our DFT code for the band gap and the permittivities, and pydefect 0.10.1 for the correction", "known_error": "Seventeen donors' levels were 0.19 eV from measured ones on average, but the six deeper than 0.1 eV were 0.4 off and the worst 1.7."}, "notes": ["Charges from +1 to −3 were calculated, in a supercell of 60 atoms whose images lie 9.9 Å apart. There, at one mean-value k-point, away from Γ, VASP relaxed 20 defect structures with PBEsol, and then, with r²SCAN+rVV10, the best at each charge that the defect held. A relaxation stops, often at its first step in the second functional, once it is predicted to gain under 4 meV more in the first or 8 meV in the second, and that gain is counted. One that runs out of steps may have up to 50 meV left. The size correction (after Kumagai and Oba) uses a static permittivity of 18 to 21 by axis. Of two sites it is on the one that is lowest at a charge of +1, by 0.09 eV in PBEsol. Its other charges were started only there, and on another site its levels may differ.", "Only the nearest neighbours are listed, so longer bonds may be left out.", "The remaining notes are on the crystal's structure and ground state.", "The gap in r²SCAN+rVV10 is typically 20 to 30% too narrow, by our tests."], "caution": "Some of these results are doubtful; see the notes after them.", "values": {"host_band_gap_eV": 1.71, "stable_charges": null, "transition_levels": [{"charges": "+1/-1", "above_valence_band_eV": null, "below_conduction_band_eV": null}]}, "structure": {"cell": {"a": 7.475, "b": 9.888, "c": 7.627, "beta": 115.39}, "sites": [["Ba", "4e", 0.0867, 0.1009, 0.2808], ["Ga", "4e", 0.4378, 0.0137, 0.7593], ["Ga", "4e", 0.4446, 0.7101, 0.8691], ["As", "4e", 0.2351, 0.6805, 0.0488], ["As", "4e", 0.2881, 0.1106, 0.9695]], "relaxed_in": "r²SCAN+rVV10", "starting_structure": "a measured one from the Crystallography Open Database"}, "ground_state": {"method": "r²SCAN+rVV10", "program": "our DFT code", "energy_above_hull_meV_per_atom": 0, "magnetic_order": "none"}, "notes_on_the_results": {"notes": ["VASP then ran DD-RSH-CAM on six of the defect's structures and on the perfect cell, with the atoms held. Those are the states that were stable in r²SCAN or might become so, and the hybrid hasn't tested any other charge. The valence-band top is the perfect cell's highest level, moved by r²SCAN's step from its k-point to the true top, and the gap of 1.7 eV is DD-RSH-CAM's by our DFT code. DD-RSH-CAM's share of exact exchange falls from 100% at short range to 9% at long range, which is the inverse of the crystal's electronic permittivity, and is half way between at 0.4 Å.", "As the Fermi level rises through the gap, the defect's charge seems to go from +1 to −1. (+1/−1) isn't settled: at a charge of 0, the study in r²SCAN, with self-interaction taken out, traps its electron, and the hybrid binds it less than that study does, and by under 0.6 eV if at all, on a structure from that study. Whatever that state's energy, the charges +1 and −1 cross 1.36 eV above the valence-band top and 0.34 eV below the conduction-band bottom, so the donor level is at least that deep. The charge of −1 may not be stable at all, since the state at a charge of 0 may lie lower.", "Counting from the valence-band top, the study from r²SCAN+rVV10's energies, in HSE06's gap of 1.7 eV, has (+1/−1) at 1.25 eV. That puts (+1/−1) 0.48 eV below HSE06's conduction-band bottom.", "At a charge of +1, it has 3 Ga at 2.49 to 2.58 Å, where As had 3 Ga at 2.51 to 2.56 Å. At a charge of −1, it has 1 Ga at 2.31 Å, where As had 3 Ga at 2.51 to 2.56 Å (of which 2 Ga are now 3.28 Å away), and lies 0.9 Å off the site.", "These further numbers aren't settled. A state at a charge of 0 isn't counted, since a carrier is bound less than in r²SCAN with its self-interaction taken out. If it is counted, then by DD-RSH-CAM's own states, at +1, 0, −1, −2 and −3, the metastable (+1/0) lies 0.27 eV below the conduction-band bottom.", "The remaining notes are on the crystal's structure and ground state.", "Learned potentials relaxed some other structures of this formula and put them higher, and DFT didn't calculate them, so one may still be lower."]}, "run_times": {"this_property": ["Our DFT code, r²SCAN DFPT permittivity and Born charges with their ground state (20 atoms, 45 k-points, 144-point k-mesh for the density and further k-points of its own for the field's response): 4.7 min on 16 vCPUs (AMD EPYC).", "Our DFT code, RPA@r²SCAN dielectric matrix at one q-point with its ground state (20 atoms, 2 k-points, 2,125 empty bands, 100 eV screening cutoff): 1.7 min on 16 vCPUs (AMD EPYC).", "Our DFT code, DD-RSH-CAM single point (20 atoms, 45 k-points): 4.6 min on 32 vCPUs (AMD EPYC).", "Our DFT code, DD-RSH-CAM's screened stand-in single point with band energies (20 atoms, 45 k-points, bands at 4 k-points): 8.0 min on 32 vCPUs (AMD EPYC).", "Our DFT code, r²SCAN single point, 2 runs (20 atoms): 14 s (3×3×3 k-mesh) and 37 s (90 k-points) on 4 vCPUs.", "Our DFT code, r²SCAN single point with band energies, 4 runs (20 atoms): from 20 s (3×3×3 k-mesh, bands at 26 k-points) to 63 s (3×3×3 k-mesh, bands at 44 k-points) on 4 vCPUs, summing to 2.4 min.", "Our DFT code, r²SCAN single point with band energies, 2 runs (20 atoms, 3×3×3 k-mesh): 9 s (bands at 17 k-points) and 13 s (bands at 44 k-points) on 16 vCPUs (AMD EPYC).", "Our DFT code, HSE06 single point with band energies (20 atoms, 3×3×3 k-mesh, bands at 4 k-points): 3.0 min on 32 vCPUs (AMD EPYC).", "Our DFT code, r²SCAN DFPT Γ-point phonons, permittivity and Born charges with their ground state (20 atoms, 45 k-points, 144-point k-mesh for the density and further k-points of its own for the field's response): 14 s on one H100 GPU.", "pydefect, finite-size charge corrections, 30 runs: 2 to 4 s each on 4 vCPUs (AMD EPYC), summing to 81 s.", "Its runs, timed or not, include those on the perfect crystal, and the semilocal search for the defect's structures."]}}